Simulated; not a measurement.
{"title": "S in place of Ge, by its depth in Ge(001)-2×1", "sort": "surface segregation", "process": "epitaxy on Ge from the vapour, or its doping, pretreatment or contamination", "equation": "S (deep) + Ge (shallow) → S (shallow) + Ge (deep)", "surface": "Ge(001)-2×1: rows of dimers, four to a cell. It is clean.", "series": [{"series": "surface segregation, as the dopant changes (crystal: Ge; face: (001)-2×1; cover: none; in a cell of four dimers)", "what_changes": "the dopant", "here": "S"}, {"series": "surface segregation, as the crystal changes (dopant: S; face: (001)-2×1; cover: none)", "what_changes": "the crystal", "here": "Ge, in a cell of four dimers"}, {"series": "surface segregation, as the face changes (dopant: S; crystal: Ge; cover: none)", "what_changes": "the face", "here": "(001)-2×1, in a cell of four dimers"}, {"series": "surface segregation, as the cover changes (dopant: S; crystal: Ge; face: (001)-2×1; in a cell of four dimers)", "what_changes": "the cover", "here": "none"}, {"series": "surface segregation, as the strain changes (dopant: S; crystal: Ge; face: (001)-2×1; cover: none; in a cell of four dimers)", "what_changes": "the strain", "here": "none"}], "method": {"slab": "The slab has 14 atomic layers, and was built at the bulk's r²SCAN+rVV10 lattice constants. Its lowest two layers are held, as is the underside's ending of H. The top's reconstruction and cover were chosen, and weren't tested against others. The dopant was relaxed from the lattice's sites, and from those with four neighbours in the lattice also with one bond stretched. No other form, such as an interstitial, was searched for. For this record DFT relaxed all but the 32 held atoms of the slab's 128 (Ge₁₁₁H₁₆S), in a periodic cell of 11.31 by 11.31 Å at 90° (1.28 nm²) that is 32.5 Å high.", "dft": "Plane-wave PAW DFT in our DFT code, with a cutoff of 510 eV (around which the plane waves fade out), a 2×2 mesh of k-points shifted from Γ by 0.5 and 0.5 of a step, Gaussian smearing of 0.02 eV and a dipole correction. Structures were converged on r²SCAN+rVV10's own forces, to 0.03 eV/Å unless a doubt says otherwise, by our optimiser, in which a learned potential only chooses the next point. Each energy is then a single point with a search for lower electronic states, magnetic ones included. The values in HSE06-D3(BJ), rev-vdW-DF2 and RPBE are such single points on r²SCAN+rVV10's structures, and not those methods' own minima or saddles. RPBE has no dispersion term, so can put a state that dispersion binds, as it does a large adsorbed molecule, far too high. The values on a finer k-mesh are single points on the same structures.", "search": "Each slab was relaxed by DFT from the built lattice, with no search for rebuilt forms, so a lower form may exist.", "warnings": "The optimiser's points go through the program's interface for dynamics, which can warn of a trajectory's energy whenever the search jumps to an unrelated structure. A real change of electronic state at a given structure shows against its single point, and is then listed as a doubt."}, "known_errors": ["This sort of step missed our check against measurements. Against 6 measured segregation enthalpies on Si(001) and Ge(001), r²SCAN+rVV10 was off by 0.29 eV on average (53% of their mean size), and too low in 4. On the same structures the error was 0.30 eV (53%) in HSE06-D3(BJ), 0.26 eV (47%) in rev-vdW-DF2, 0.28 eV (51%) in RPBE. Of 9 differences over 0.3 eV between those cases, r²SCAN+rVV10 had the right sign in 8, and was off by 0.39 eV (72%) on average. The references are all one laboratory's, from growth that may not have reached equilibrium, and no compound was checked.", "On our structures, mostly of non-metals, VASP's single points repeated 133 of r²SCAN+rVV10's barriers to 0.008 eV on average (1% of their mean size), and 159 reaction energies to 0.012 eV (1%). A finer k-mesh moved such values by under 0.01 eV on average (under 1%), and by 0.17 eV at most.", "Segregation energies can depend more on the k-mesh than that average, where the dopant gives a carrier. A dopant can also give its carrier to the surface's own states, and its energy then needn't have levelled off by the deep reference's layer.", "Energies are electronic ones, extrapolated to no smearing, with no zero-point, thermal or entropy terms and no spin–orbit coupling. They hold for this slab and coverage, and the slab's size wasn't varied for this case."], "doubts": ["Some of these results are doubtful; see the notes after them."], "values": [{"quantity": "segregation energy to the top atomic layer", "definition": "The neutral slab's energy with the S atom there, less that with it in the ninth atomic layer, so it's negative where the shallower site is favoured. There is one S atom to 128 Å² of the face, so neither state is the dilute bulk's.", "eV": {"r²SCAN+rVV10": -2.95, "HSE06-D3(BJ)": -3.21, "rev-vdW-DF2": -2.45, "RPBE": -2.55, "r²SCAN+rVV10 on a finer k-mesh": -3.03}, "agreement": "The slab's 3 methods with dispersion agree on the sign, and span 0.76 eV, or 26% of r²SCAN+rVV10's value. RPBE, without dispersion, has the same sign as r²SCAN+rVV10."}, {"quantity": "segregation energy to the second atomic layer", "definition": "As for the value before, at this site.", "eV": {"r²SCAN+rVV10": -1.47, "HSE06-D3(BJ)": -1.67, "rev-vdW-DF2": -1.08, "RPBE": -1.14, "r²SCAN+rVV10 on a finer k-mesh": -1.54}, "agreement": "The slab's 3 methods with dispersion agree on the sign, and span 0.59 eV, or 40% of r²SCAN+rVV10's value. RPBE, without dispersion, has the same sign as r²SCAN+rVV10."}, {"quantity": "segregation energy to the third atomic layer (between the dimer rows)", "definition": "As for the value before, at this site.", "eV": {"r²SCAN+rVV10": -0.39, "HSE06-D3(BJ)": -0.55, "rev-vdW-DF2": -0.31, "RPBE": -0.39, "r²SCAN+rVV10 on a finer k-mesh": -0.42}, "agreement": "The slab's 3 methods with dispersion agree on the sign, and span 0.24 eV, or 62% of r²SCAN+rVV10's value. RPBE, without dispersion, has the same sign as r²SCAN+rVV10."}, {"quantity": "segregation energy to the third atomic layer (under a dimer row)", "definition": "As for the value before, at this site.", "eV": {"r²SCAN+rVV10": -1.18, "HSE06-D3(BJ)": -1.33, "rev-vdW-DF2": -0.8, "RPBE": -0.88, "r²SCAN+rVV10 on a finer k-mesh": -1.25}, "agreement": "The slab's 3 methods with dispersion agree on the sign, and span 0.53 eV, or 45% of r²SCAN+rVV10's value. RPBE, without dispersion, has the same sign as r²SCAN+rVV10."}, {"quantity": "segregation energy to the fourth atomic layer (between the dimer rows)", "definition": "As for the value before, at this site.", "eV": {"r²SCAN+rVV10": -0.32, "HSE06-D3(BJ)": -0.32, "rev-vdW-DF2": -0.26, "RPBE": -0.28, "r²SCAN+rVV10 on a finer k-mesh": -0.32}, "agreement": "The slab's 3 methods with dispersion agree on the sign, and span 0.06 eV, or 19% of r²SCAN+rVV10's value. RPBE, without dispersion, has the same sign as r²SCAN+rVV10."}, {"quantity": "segregation energy to the fourth atomic layer (under a dimer row)", "definition": "As for the value before, at this site.", "eV": {"r²SCAN+rVV10": -1.38, "HSE06-D3(BJ)": -1.39, "rev-vdW-DF2": -1.06, "RPBE": -1.14, "r²SCAN+rVV10 on a finer k-mesh": -1.45}, "agreement": "The slab's 3 methods with dispersion agree on the sign, and span 0.33 eV, or 24% of r²SCAN+rVV10's value. RPBE, without dispersion, has the same sign as r²SCAN+rVV10."}, {"quantity": "segregation energy to the sixth atomic layer", "definition": "As for the value before, at this site.", "eV": {"r²SCAN+rVV10": -0.2, "HSE06-D3(BJ)": -0.22, "rev-vdW-DF2": -0.11, "RPBE": -0.11, "r²SCAN+rVV10 on a finer k-mesh": -0.2}, "agreement": "The slab's 3 methods with dispersion agree on the sign, and span 0.11 eV, or 55% of r²SCAN+rVV10's value. RPBE, without dispersion, has the same sign as r²SCAN+rVV10."}], "notes": ["HSE06-D3(BJ)'s values are less sure, since the program warned of the state “S in the ninth atomic layer” (gap may close).", "In HSE06-D3(BJ) the total moment of the state “S in the fourth atomic layer (between the dimer rows)” and the state “S in the sixth atomic layer” doesn't fit the number of electrons, since levels are partly filled over the k-points. A state with a gap may lie lower in that method.", "rev-vdW-DF2's values are less sure, since the program warned of the state “S in the third atomic layer (under a dimer row)” (changed order)."], "states": {"about": "All of these are r²SCAN+rVV10's, unless a key names another method. An atom's number is its place in the cell, and a bonded neighbour is any atom within about 1.3 times the sum of the covalent radii, which at a saddle can be a mere contact. Bader's charges are left out where their basins were doubtful, and on a slab with covalent bonds between like atoms, where their signs can mislead. Löwdin's are on another scale, and are too positive by the electrons that their orbitals miss, as their mean shows. Atoms' moments are Hirshfeld's. A slab's gap and edges are those of the whole thin slab at its k-points, surface states and underside included, so they aren't the material's own. Those points omit Γ, so they can overstate even the slab's gap, and serve only to compare states. The dipole is the whole cell's, and is positive where its positive end is on top.", "each": [{"state": "S in the top atomic layer", "formula": "Ge₁₁₁H₁₆S", "forms_relaxed_by_dft": 2, "bonded_neighbours_Å": {"S6": "Ge12 2.39, Ge13 2.39, Ge8 2.51"}, "loewdin_charges_e": {"S6": -0.16, "mean of all atoms": 0.03}, "gap_eV": {"r²SCAN+rVV10": 0.36, "HSE06-D3(BJ)": 0.69}, "band_edges_from_the_vacuum_eV": {"r²SCAN+rVV10": {"highest_filled": -4.89, "lowest_empty": -4.52}, "HSE06-D3(BJ)": {"highest_filled": -4.98, "lowest_empty": -4.29}}, "dipole_e_Å": -0.12, "positions_Å": "S6 6.07 6.07 25.06; Ge8 7.81 7.81 25.59; Ge12 7.21 4.30 23.91; Ge13 4.30 7.21 23.91"}, {"state": "S in the second atomic layer", "formula": "Ge₁₁₁H₁₆S", "forms_relaxed_by_dft": 6, "bonded_neighbours_Å": {"S12": "Ge22 2.39, Ge20 2.47, Ge6 2.55, Ge4 2.56"}, "loewdin_charges_e": {"S12": -0.04, "mean of all atoms": 0.03}, "moments_muB": {"cell": 0.0, "Ge8": 0.51, "Ge5": -0.51}, "gap_eV": {"r²SCAN+rVV10": 0.48, "HSE06-D3(BJ)": 0.76}, "band_edges_from_the_vacuum_eV": {"r²SCAN+rVV10": {"highest_filled": -4.93, "lowest_empty": -4.45}, "HSE06-D3(BJ)": {"highest_filled": -4.98, "lowest_empty": -4.22}}, "dipole_e_Å": -0.17, "positions_Å": "Ge4 8.73 3.34 25.48; Ge6 6.09 5.89 25.47; S12 7.14 4.34 23.73; Ge20 5.61 2.79 22.57; Ge22 8.53 5.71 22.35"}, {"state": "S in the third atomic layer (between the dimer rows)", "formula": "Ge₁₁₁H₁₆S", "forms_relaxed_by_dft": 3, "bonded_neighbours_Å": {"S20": "Ge27 2.41, Ge26 2.43, Ge9 2.43"}, "loewdin_charges_e": {"S20": -0.07, "mean of all atoms": 0.03}, "gap_eV": {"r²SCAN+rVV10": 0.39, "HSE06-D3(BJ)": 0.58}, "band_edges_from_the_vacuum_eV": {"r²SCAN+rVV10": {"highest_filled": -4.86, "lowest_empty": -4.47}, "HSE06-D3(BJ)": {"highest_filled": -4.85, "lowest_empty": -4.26}}, "dipole_e_Å": -0.23, "positions_Å": "Ge9 4.06 1.40 23.84; S20 5.53 2.76 22.45; Ge26 7.07 1.37 21.18; Ge27 4.19 4.24 21.11"}, {"state": "S in the third atomic layer (under a dimer row)", "formula": "Ge₁₁₁H₁₆S", "forms_relaxed_by_dft": 3, "bonded_neighbours_Å": {"S22": "Ge28 2.40, Ge30 2.40, Ge14 2.55, Ge12 2.55"}, "loewdin_charges_e": {"S22": -0.04, "mean of all atoms": 0.03}, "moments_muB": {"cell": 0.0, "Ge4": -0.49, "Ge8": 0.49}, "gap_eV": {"r²SCAN+rVV10": 0.41, "HSE06-D3(BJ)": 0.65}, "band_edges_from_the_vacuum_eV": {"r²SCAN+rVV10": {"highest_filled": -4.98, "lowest_empty": -4.58}, "HSE06-D3(BJ)": {"highest_filled": -5.03, "lowest_empty": -4.38}}, "dipole_e_Å": -0.29, "positions_Å": "Ge12 7.11 4.40 24.01; Ge14 9.86 6.92 24.00; S22 8.49 5.66 22.26; Ge28 9.92 4.23 20.98; Ge30 7.05 7.09 20.98"}, {"state": "S in the fourth atomic layer (between the dimer rows)", "formula": "Ge₁₁₁H₁₆S", "forms_relaxed_by_dft": 3, "bonded_neighbours_Å": {"S27": "Ge35 2.49, Ge38 2.50, Ge21 2.61, Ge20 2.61"}, "loewdin_charges_e": {"S27": -0.09, "mean of all atoms": 0.03}, "moments_muB": {"cell": 1.0, "Ge6": 0.11}, "gap_eV": {"r²SCAN+rVV10": 0.0, "HSE06-D3(BJ)": 0.0}, "dipole_e_Å": -0.24, "positions_Å": "Ge20 5.71 2.80 22.76; Ge21 2.80 5.71 22.76; S27 4.26 4.26 21.14; Ge35 2.84 2.84 19.65; Ge38 5.67 5.67 19.65"}, {"state": "S in the fourth atomic layer (under a dimer row)", "formula": "Ge₁₁₁H₁₆S", "forms_relaxed_by_dft": 3, "bonded_neighbours_Å": {"S30": "Ge40 2.37, Ge38 2.37, Ge22 2.48"}, "loewdin_charges_e": {"S30": -0.13, "mean of all atoms": 0.03}, "gap_eV": {"r²SCAN+rVV10": 0.49, "HSE06-D3(BJ)": 0.76}, "band_edges_from_the_vacuum_eV": {"r²SCAN+rVV10": {"highest_filled": -4.97, "lowest_empty": -4.48}, "HSE06-D3(BJ)": {"highest_filled": -5.03, "lowest_empty": -4.27}}, "dipole_e_Å": -0.37, "positions_Å": "Ge22 8.45 5.65 22.45; S30 7.11 7.06 20.91; Ge38 5.67 5.63 19.68; Ge40 8.53 8.49 19.67"}, {"state": "S in the sixth atomic layer", "formula": "Ge₁₁₁H₁₆S", "forms_relaxed_by_dft": 3, "bonded_neighbours_Å": {"S44": "Ge52 2.45, Ge36 2.52, Ge38 2.53, Ge54 2.61"}, "loewdin_charges_e": {"S44": -0.07, "mean of all atoms": 0.03}, "moments_muB": {"cell": 1.0, "Ge54": 0.15}, "gap_eV": {"r²SCAN+rVV10": 0.0, "HSE06-D3(BJ)": 0.0}, "dipole_e_Å": -0.36, "positions_Å": "Ge36 8.44 2.71 19.78; Ge38 5.58 5.65 19.77; S44 7.01 4.17 18.31; Ge52 5.61 2.77 16.85; Ge54 8.53 5.71 16.87"}, {"state": "S in the ninth atomic layer", "formula": "Ge₁₁₁H₁₆S", "forms_relaxed_by_dft": 3, "bonded_neighbours_Å": {"S70": "Ge76 2.49, Ge77 2.49, Ge59 2.52, Ge62 2.61"}, "loewdin_charges_e": {"S70": -0.07, "mean of all atoms": 0.03}, "gap_eV": {"r²SCAN+rVV10": 0.07, "HSE06-D3(BJ)": 0.09}, "dipole_e_Å": -0.43, "positions_Å": "Ge59 4.21 4.21 15.47; Ge62 7.15 7.15 15.56; S70 5.66 5.66 14.02; Ge76 7.11 4.20 12.61; Ge77 4.20 7.11 12.61"}]}, "notes_on_the_results": {"doubts": ["As DFT relaxed the state “S in the fourth atomic layer (under a dimer row)”, Ge7–Ge24 formed, and Ge24–S30 parted.", "The slab is bonded otherwise in the state “S in the fourth atomic layer (under a dimer row)” than in “S in the ninth atomic layer” (Ge2–Ge24 formed, and Ge24–S30 parted), so the energy between them includes that rebuilding.", "In the deep reference the dopant's electrons are spread out, while with the dopant in a shallower site they're trapped on one or two other atoms. That value includes this trapping, which a hybrid tends to favour.", "The program warned of the electronic state or energy of the state “S in the fourth atomic layer (between the dimer rows)” (unconfirmed state)."]}, "run_times": ["r²SCAN+rVV10 relaxation in our DFT code, with the learned potential PET-MAD choosing the steps, 25 runs (128 atoms): 153 to 1,322 s each on 16 vCPUs (AMD EPYC, Intel Xeon).", "r²SCAN+rVV10 single point in our DFT code, with a search for lower electronic states, 25 runs (128 atoms): 278 to 4,355 s each on 16 vCPUs (AMD EPYC, AMD EPYC 9755, Intel Xeon, Intel Xeon 6975P-C).", "r²SCAN+rVV10 relaxation in our DFT code, with the learned potential PET-MAD choosing the steps, 13 runs (128 atoms): 302 to 1,419 s each on 32 vCPUs (AMD EPYC, Intel Xeon).", "r²SCAN+rVV10 single point in our DFT code, with a search for lower electronic states, 13 runs (128 atoms): 314 to 1,263 s each on 32 vCPUs (AMD EPYC, AMD EPYC 9755, Intel Xeon).", "rev-vdW-DF2 single point in our DFT code, with a search for lower electronic states, 4 runs (128 atoms): 258 to 484 s each on 16 vCPUs (AMD EPYC, Intel Xeon).", "RPBE single point in our DFT code, with a search for lower electronic states, 4 runs (128 atoms): 282 to 692 s each on 16 vCPUs (AMD EPYC, Intel Xeon).", "HSE06-D3(BJ) single point in our DFT code, with a search for lower electronic states, 7 runs (128 atoms): 37 to 50 s each on one H100.", "r²SCAN+rVV10 single point in our DFT code, with a search for lower electronic states, 8 runs (128 atoms): 329 to 1,071 s each on 60 vCPUs (AMD EPYC).", "rev-vdW-DF2 single point in our DFT code, with a search for lower electronic states, 4 runs (128 atoms): 198 to 785 s each on 32 vCPUs (AMD EPYC, Intel Xeon).", "RPBE single point in our DFT code, with a search for lower electronic states, 4 runs (128 atoms): 200 to 510 s each on 32 vCPUs (AMD EPYC, Intel Xeon).", "HSE06-D3(BJ) single point in our DFT code, with a search for lower electronic states (128 atoms): 975 s on 60 vCPUs (AMD EPYC)."]}